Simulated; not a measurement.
{"film": "amorphous Na₂Si₂O₅", "guest": "Cr", "charge": "+2", "method": "Plane-wave PAW DFT in our DFT code, at Γ, in fixed periodic cells with one added atom of the guest. Many starts were proposed by a learned potential, and r²SCAN found every structure here, with a cutoff of 330 eV, coarse grids and a held total spin. Energies are single points at those structures, with a free spin and the program's search for lower electronic states, in r²SCAN, r²SCAN+rVV10 and PBEsol at 570 eV, and in HSE06 and DD-PBE0 at 510 eV. (The cutoffs are smooth, and the program's warnings quote their upper ends, 10% higher.) Another method may prefer another site, spin or path than r²SCAN's. DD-PBE0 is PBE0 with 1/ε∞ of exact exchange, here 0.44. A full shell with a wide gap was tested for a magnetic state only in r²SCAN. There is no spin–orbit coupling, and no thermal or zero-point term. A cell's highest filled and lowest empty Kohn–Sham levels are given where they lie at the guest, shifted for its images, which can put them outside the gap.", "cells": "The film is modelled by 6 periodic cells, with no surface, which were chosen from 8 for a low energy, a wide gap and few dangling bonds. First the learned potential PET-MAD-S 1.6 quenched them from the melt at a median rate of about 70 K/ps, with springs to keep hot anions from pairing. r²SCAN, in an earlier build of our DFT code, then aged each by keeping whichever of over 100 local disturbances lowered it, and r²SCAN+rVV10 relaxed it to zero stress. This record uses 2 of them.", "check_against_measurements": "This film and charge haven't been checked. In the method's main check, which it missed, singly charged ions' barriers in SiO₂ and As₂Se₃ were about a quarter too low. Six looser comparisons were from 56% too low to 31% too high, and four disputed or doubtful measurements were missed by factors of 2 to 9.", "known_errors": "Cells' barriers scatter by a median 21% of their mean. A missed chain leaves a barrier too high, and a missed site too low. Searched twice as hard from another seed, 11 barriers under 2.8 eV moved by a mean of 7% (37% at worst). Higher ones are usually too high: 11 moved by a mean of 12% (39% at worst), mostly downwards. The RPA, at r²SCAN's structures, differed from 113 full shells' barriers by a mean of 4%, and VASP's r²SCAN from 14 barriers by 1%. In cells four times as large, 9 barriers at charge +1 moved by a mean of 1.4%, and 3 other saddles weren't found again. Real films have rarer and deeper traps, and other defects, than a few small cells do.", "film_alone": {"atoms_in_a_cell": {"Na": 24, "O": 60, "Si": 24}, "density_g_per_cm3": 2.49, "r²SCAN_permittivity_at_Γ_as_a_median_of_three_cells": {"static": 5.92, "optical": 2.27}, "gap_at_Γ_eV": {"r²SCAN": 4.28, "r²SCAN+rVV10": 4.16, "PBEsol": 3.69, "HSE06": 5.36, "DD-PBE0": 8.0}}, "definitions": "A cell's barrier is the highest top on the lowest chain of hops found that takes the guest from its lowest site to a site at least 10 Å away, and counts from the lowest site. The search, in r²SCAN, pulled the guest from the low sites in many directions, ran elastic bands between some of them, converged the saddles that mattered, and relaxed to both sides of each. The other methods were run only at the first site and r²SCAN's one or two highest tops, so they can miss their own highest. It's that atom's own barrier, with no field and no other defect. The charge is the whole cell's, and the barrier has no correction for its images. The film's strain energy is that of its atoms as they stand, with the guest taken away, over the untouched film. Its lasting change compares the last site with the first, each emptied and relaxed. Two of the film's atoms count as bonded up to 0.33 Å over their covalent radii's sum, unless both are Si, Ge, B or P and they share two or more N, O or C neighbours. A bond is listed as broken or made only if their distance also changes by over 0.5 Å, and a metal's contacts with metals, Si or Ge aren't listed.", "this_charge's_mean_energy_over_the_stablest_at_mid-gap_eV": {"r²SCAN": 0.0, "HSE06": 0.0}, "mean_barrier_eV": {"r²SCAN": 2.41, "r²SCAN+rVV10": 2.41, "PBEsol": 2.35, "HSE06": 2.38, "DD-PBE0": 2.53}, "methods_spread_percent_of_r²SCAN's": 7, "methods_agree_on_the_cells'_order": true, "rates": {"about": "log₁₀ of the rate a second of such a move, from each method's mean barrier, with an assumed prefactor of 10¹³ a second, no field, and the film and the charge unchanged. An error of 0.2 eV is 1.5 powers of ten at 400 °C.", "100 °C": {"r²SCAN": -19.5, "r²SCAN+rVV10": -19.5, "PBEsol": -18.7, "HSE06": -19.1, "DD-PBE0": -21.2, "r²SCAN's_slowest_and_fastest_cells": [-22.5, -16.7]}, "400 °C": {"r²SCAN": -5.0, "r²SCAN+rVV10": -5.0, "PBEsol": -4.6, "HSE06": -4.8, "DD-PBE0": -5.9, "r²SCAN's_slowest_and_fastest_cells": [-6.7, -3.5]}}, "by_cell": {"cell 1": {"search": "5 paths that a learned potential proposed, 200 pulls (4 of them drawing together atoms of the film that had lost a bond) and 3 bands met 141 sites and 30 converged saddles, in 10,005 force calls, of which the last 3,898 gained little or nothing.", "barrier_eV": {"r²SCAN": 2.63, "r²SCAN+rVV10": 2.63, "PBEsol": 2.62, "HSE06": 2.53, "DD-PBE0": 2.65}, "r²SCAN": {"lowest_site": {"film's_bonds_changed": {"broken": {"Na–O": 13, "Si–O": 1}, "made": {"Na–O": 14, "Si–O": 1}}, "neighbours_Å": "O 1.94, O 1.99, O 2.07, O 2.08, Na 2.91", "guest's_Bader_charge_e": 1.42, "cell's_moment_μB": 4.0, "guest's_Hirshfeld_moment_μB": 3.63, "highest_filled_level": {"over_the_film's_valence_edge_eV": 0.62, "share_on_the_guest": 0.79}, "film's_strain_energy_eV": 4.04, "atoms_within_3.6_Å_of_the_guest_xyz": "O -0.18 1.92 -0.24; O -1.98 -0.04 -0.16; O 0.00 -2.03 0.40; O 2.04 0.37 -0.03; Na 1.40 1.55 2.02; Si -2.67 0.42 1.22; Na 1.59 -2.36 -1.14; Si 0.17 2.58 -1.67; O -1.76 0.51 2.55; Na -2.06 -2.29 -0.75; Si 2.60 1.81 -0.51; O -0.53 1.68 -2.92; Si 0.07 -3.13 1.54; O 1.82 2.35 -1.88"}, "highest_top": {"distance_from_the_lowest_site_Å": 1.6, "film's_bonds_changed_since_then": {"broken": {"Na–O": 15, "Si–O": 1}, "made": {"Na–O": 13, "Si–O": 1}}, "neighbours_Å": "O 1.92, O 1.94, O 2.22", "guest's_Bader_charge_e": 1.48, "cell's_moment_μB": 4.0, "guest's_Hirshfeld_moment_μB": 3.68, "highest_filled_level": {"over_the_film's_valence_edge_eV": 0.74, "share_on_the_guest": 0.79}, "lowest_empty_level": {"over_the_film's_valence_edge_eV": 2.34, "share_on_the_guest": 0.76}, "film's_strain_energy_eV": 4.61, "atoms_within_3.6_Å_of_the_guest_xyz": "O -0.51 -1.27 1.34; O 1.14 1.31 0.88; O 0.57 0.65 -2.05; O -2.44 0.95 0.73; Na -2.65 -1.35 0.41; O 2.46 -1.07 -1.37; O -1.89 -1.31 -2.06; Si 1.59 -0.61 -2.59; Na 3.05 0.12 0.70; O -0.14 -3.00 -1.10; Si 1.02 2.91 0.85; Si -0.44 1.69 -2.86; Si -0.32 -2.12 2.65; O -1.14 2.70 -1.80; O -0.62 3.29 0.83; Si -0.73 -2.47 -2.42"}, "hops": [{"top_eV": 1.03, "neighbours_at_the_top_Å": "O 1.97, O 1.99, O 2.08, O 2.13, Na 3.48", "next_site_eV": 0.0, "neighbours_there_Å": "O 1.94, O 1.99, O 2.07, O 2.08, Na 2.91", "guest_moves_Å": 0.0, "film's_largest_move_Å": 3.7, "lesser_sites_passed": 2}, {"top_eV": 2.63, "neighbours_at_the_top_Å": "O 1.92, O 1.94, O 2.22", "next_site_eV": 0.81, "neighbours_there_Å": "O 2.01, O 2.03, O 2.08, O 2.12", "guest_moves_Å": 2.7, "film's_largest_move_Å": 3.4, "lesser_sites_passed": 2}, {"top_eV": 2.01, "neighbours_at_the_top_Å": "O 1.90, O 1.99, O 1.99, O 2.42", "next_site_eV": 1.18, "neighbours_there_Å": "O 1.95, O 2.02, O 2.04, O 2.14, Na 2.72", "guest_moves_Å": 3.6, "film's_largest_move_Å": 3.4, "lesser_sites_passed": 5}, {"top_eV": 2.29, "neighbours_at_the_top_Å": "O 1.96, O 2.05, O 2.17, O 2.29, O 2.39, Na 2.66", "next_site_eV": 0.9, "neighbours_there_Å": "O 1.98, O 2.00, O 2.09, O 2.11", "guest_moves_Å": 2.8, "film's_largest_move_Å": 2.9, "lesser_sites_passed": 1}, {"top_eV": 2.34, "top_is": "the highest point of a pull or a band, as no saddle converged", "neighbours_at_the_top_Å": "O 1.89, O 1.93, O 2.04, Na 3.24", "next_site_eV": 1.53, "neighbours_there_Å": "O 1.95, O 1.98, O 2.02, O 2.11", "guest_moves_Å": 2.2, "film's_largest_move_Å": 4.1, "lesser_sites_passed": 1}, {"top_eV": 2.6, "neighbours_at_the_top_Å": "O 1.94, O 2.01, O 2.30, O 2.50", "next_site_eV": 2.13, "neighbours_there_Å": "O 1.97, O 2.13, O 2.14, O 2.14, O 2.30", "guest_moves_Å": 2.1, "film's_largest_move_Å": 0.9}], "film's_bonds_changed_at_the_end": {"broken": {"Na–O": 21, "Si–O": 1}, "made": {"Na–O": 23, "Si–O": 1}}, "lasting_change_in_the_film_eV": 0.83}}, "cell 2": {"search": "5 paths that a learned potential proposed, 421 pulls (4 of them drawing together atoms of the film that had lost a bond) and 15 bands met 227 sites and 59 converged saddles, in 21,472 force calls, of which the last 3,869 gained little or nothing.", "barrier_eV": {"r²SCAN": 2.2, "r²SCAN+rVV10": 2.18, "PBEsol": 2.08, "HSE06": 2.23, "DD-PBE0": 2.4}, "r²SCAN": {"lowest_site": {"film's_bonds_changed": {"broken": {"Na–O": 19, "Si–O": 1}, "made": {"Na–O": 13, "Si–O": 1}}, "neighbours_Å": "O 1.97, O 1.99, O 2.00, O 2.07, Na 2.74", "guest's_Bader_charge_e": 1.42, "cell's_moment_μB": 4.0, "guest's_Hirshfeld_moment_μB": 3.63, "highest_filled_level": {"over_the_film's_valence_edge_eV": 0.51, "share_on_the_guest": 0.8}, "film's_strain_energy_eV": 4.38, "atoms_within_3.6_Å_of_the_guest_xyz": "O -1.82 0.54 -0.55; O -0.32 -1.95 -0.26; O 1.94 -0.50 0.04; O 0.42 2.01 0.24; Na 1.86 1.03 -1.73; Si -2.77 -0.48 -1.34; Na -2.10 2.19 0.93; Na 0.30 -2.50 2.04; Na 1.78 -2.23 -1.56; Si -1.62 -2.92 -0.33; Si 3.03 -1.03 1.05; Na -1.32 2.45 -1.99; O -2.95 -1.92 -0.52; Si 1.26 3.28 0.79"}, "highest_top": {"distance_from_the_lowest_site_Å": 9.2, "film's_bonds_changed_since_then": {"broken": {"Na–O": 24}, "made": {"Na–O": 26}}, "neighbours_Å": "O 1.88, O 1.97, O 2.22, O 2.45", "guest's_Bader_charge_e": 1.41, "cell's_moment_μB": 4.0, "guest's_Hirshfeld_moment_μB": 3.65, "highest_filled_level": {"over_the_film's_valence_edge_eV": 0.1, "share_on_the_guest": 0.79}, "lowest_empty_level": {"over_the_film's_valence_edge_eV": 2.16, "share_on_the_guest": 0.73}, "film's_strain_energy_eV": 3.67, "atoms_within_3.6_Å_of_the_guest_xyz": "O -0.96 1.10 1.18; O -0.38 0.23 -1.92; O 0.96 -0.93 1.77; O 0.09 -2.45 -0.16; Si 1.43 -2.01 0.70; O 2.39 -1.24 -0.39; Si -2.06 2.08 0.53; Na -0.39 -2.02 -2.50; Na -1.09 -0.24 3.05; O -3.07 1.06 -0.37; Na 2.53 1.10 1.89; O -1.37 3.05 -0.62; Si -0.91 1.19 -3.10; Na 2.07 0.31 -2.80"}, "hops": [{"top_eV": 1.76, "top_is": "the highest point of a pull or a band, as no saddle converged", "neighbours_at_the_top_Å": "O 2.01, O 2.06, O 2.06, O 2.14, O 2.34, Na 2.83", "next_site_eV": 0.55, "neighbours_there_Å": "O 2.00, O 2.03, O 2.04, O 2.11, Na 2.88, Na 3.03", "guest_moves_Å": 1.9, "film's_largest_move_Å": 3.3, "lesser_sites_passed": 1}, {"top_eV": 2.1, "top_is": "the highest point of a pull or a band, as no saddle converged", "neighbours_at_the_top_Å": "O 1.95, O 1.99, O 2.00, O 2.51, Na 2.52, Na 3.13", "next_site_eV": 1.07, "neighbours_there_Å": "O 1.99, O 2.05, O 2.12, O 2.14", "guest_moves_Å": 2.9, "film's_largest_move_Å": 3.0, "lesser_sites_passed": 2}, {"top_eV": 2.04, "top_is": "the highest point of a pull or a band, as no saddle converged", "neighbours_at_the_top_Å": "O 1.96, O 2.02, O 2.02, O 2.06, Na 2.73", "next_site_eV": 0.82, "neighbours_there_Å": "O 1.97, O 2.05, O 2.06, O 2.20, Na 2.96", "guest_moves_Å": 0.2, "film's_largest_move_Å": 2.2, "lesser_sites_passed": 2}, {"top_eV": 1.9, "neighbours_at_the_top_Å": "O 1.90, O 2.06, O 2.20, O 2.28, O 2.59, Na 3.12", "next_site_eV": 1.32, "neighbours_there_Å": "O 1.92, O 1.97, O 2.03, O 2.20, Na 2.99", "guest_moves_Å": 3.1, "film's_largest_move_Å": 3.0, "lesser_sites_passed": 5}, {"top_eV": 2.04, "top_is": "the highest point of a pull or a band, as no saddle converged", "neighbours_at_the_top_Å": "O 1.92, O 1.93, O 2.05, O 2.31, Na 2.93", "next_site_eV": 1.26, "neighbours_there_Å": "O 2.00, O 2.03, O 2.10, O 2.19", "guest_moves_Å": 2.2, "film's_largest_move_Å": 2.7}, {"top_eV": 2.2, "neighbours_at_the_top_Å": "O 1.88, O 1.97, O 2.22, O 2.45", "next_site_eV": 1.89, "neighbours_there_Å": "O 1.92, O 1.99, O 2.06, O 2.26", "guest_moves_Å": 3.6, "film's_largest_move_Å": 4.3, "lesser_sites_passed": 11}], "film's_bonds_changed_at_the_end": {"broken": {"Na–O": 25}, "made": {"Na–O": 25}}, "lasting_change_in_the_film_eV": 0.47}}}, "doubts": ["Some of these results are doubtful; see the notes after them."], "notes_on_the_results": {"doubts": ["In cell 1 the guest leaves the film damaged, so a lower way probably exists, which may be a collective one."]}, "run_times": ["further relaxations at one charge, in r²SCAN at the searches' cutoff, in our DFT code, 2 runs (109 atoms): 131 to 133 s each on one H100.", "a stretch of the search for hops, in r²SCAN at the searches' cutoff, in our DFT code, 5 runs (109 atoms): 583 to 2,582 s each on one H100.", "searches for saddles and their ends with a learned potential, and not DFT, 4 runs (109 atoms): 694 to 952 s each on one shared H100.", "saddles from proposed paths, in r²SCAN at the searches' cutoff, in our DFT code, 2 runs (109 atoms): 195 to 229 s each on one H100.", "single points in r²SCAN, with the search for lower states, in our DFT code, 8 runs (108 to 109 atoms): 137 to 769 s each on 8 vCPUs (AMD EPYC 9755).", "single points in r²SCAN, then r²SCAN+rVV10, then PBEsol, with the search for lower states, in our DFT code, 6 runs (109 atoms): 169 to 303 s each on 8 vCPUs (AMD EPYC 9755).", "single points in HSE06, then DD-PBE0, with the search for lower states, in our DFT code, 6 runs (109 atoms): 30 to 50 s each on one H100.", "relaxations of the film with the guest taken out, in r²SCAN at the searches' cutoff, in our DFT code, 2 runs (108 atoms): 369 to 457 s each on 4 vCPUs (AMD EPYC 9755).", "bands that could complete a lower chain, in r²SCAN at the searches' cutoff, in our DFT code (109 atoms): 57 s on one H100."]}